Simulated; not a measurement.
{"subject": "A step of wet etching: the Si–Si bond of SiH(SiH₃)₂–SiH₃, attacked in water by HF, with 1 further water molecule", "context": "The cluster is a free molecule that stands for one site of silicon, with no lattice to hold it. The etchant is met in dilute HF. Clusters and etchants are crossed systematically, so this needn't be a workable etch, and one step's rate isn't a film's etch rate.", "cluster_smiles": "[SiH3][SiH:1]([SiH3])[SiH3:2]", "etchant_smiles": "[FH:3]", "numbered_atoms": "1 is the centre, 2 leaves it, and 3 or an atom like it attacks. Protons on N, O, S and halogens are free to move, so the names are of the starting forms.", "total_charge": 0, "method": {"search": "A learned potential (OrbMol-v2), with a correction for the solvent that we fitted to DFT, searched at random for the complexes, intermediates and saddles, with protons passing directly or by way of the other molecules. It kept only paths on which the named etchant breaks the named bond, though a water may bind the centre too, and which leave the cluster's other bonds whole. So an attack by another of the molecules, on another bond or on a capping group may be faster. Most of that search ran on a quicker network that we taught to copy the potential, which then refined the lowest. All structures are closed shells, so no path by way of radicals, or of the solid's own electrons and holes, was searched.", "structures_and_vibrations": "B3LYP-D4 in PySCF, in a C-PCM continuum of water with SMD's radii (but at least 2 Å for metals), then converged the lowest candidates, followed each saddle downhill to both its ends by relaxations in short steps, and gave the vibrations, by differences of its forces. Its basis is def2-SVP on H to F, and def2-TZVP on heavier atoms without the main groups' f functions, with diffuse functions on N, chalcogens and halogens. Every structure, vibration and energy here is from DFT or beyond. ", "energies": "Final energies are single points by PySCF, in the def2-TZVPD basis with density fitting, in SMD's continuum of water at 25 °C, with SMD18's radii for Br and I and at least 2 Å for each metal. Elements past Kr have def2's scalar-relativistic core potentials, and there is no other relativity, no spin–orbit coupling and no counterpoise correction. The second continuum is C-PCM, with 1.2 times the van der Waals radii (1.32 Å for H, and at least 2.4 Å for metals) and no surface tensions. The values in a vacuum are on the same structures. There most ions with two or more negative charges don't bind their last electrons, which only the basis holds in. CCSD(T) is a composite estimate of its basis limit in a vacuum, with ωB97M-V's solvation energy added: Hartree–Fock in quadruple zeta, MP2's correlation extrapolated from triple and quadruple zeta (both by PySCF), and Psi4's DLPNO-CCSD(T) less its local MP2 in triple zeta, with its normal cut-offs, but for a tight one on pairs and looser ones on triples. The bases are jun-cc-pV(n+d)Z for H, B to F and Al to Cl, cc-pwCVnZ for the d block, and aug-cc-pwCVnZ less its highest diffuse shell for the heavier p block, with core potentials from Cu on. The d block's outer cores and the heavier p block's d shells are correlated, and other cores are frozen. On 14 small reactions of ours, the local approximation was 0.014 eV (0.6% of their mean size) from canonical CCSD(T) on average, and at most 0.04 eV (3%), and bound every complex a little too weakly.", "charges_and_bond_orders": "Charges, Wiberg's bond orders (both in intrinsic atomic orbitals) and frontier levels are ωB97M-V's in SMD. Atoms are numbered by their lines in that point's own structure, and angles are in degrees.", "free_energies": "A free energy adds to each method's energy the zero-point and thermal terms of a rigid rotor and harmonic oscillator, with Grimme's free-rotor entropy for soft modes, at 1 mol/L. Each state is the lowest arrangement that was found for it, with no symmetry number or entropy of conformers, so values are for one bond. Changes of conformer and of hydrogen bonds, the moves of protons away from an intermediate's centre or within the reactants' and products' complexes, and a metal's uptake of water are all taken to be fast.", "barriers_and_rates": "The barrier is the largest rise in free energy along the path, from the separate reactants, their complex, or any intermediate that is reached before that rise's top. B3LYP-D4, with estimated thermal terms, judges which minima off the path are so reached. But where such a minimum seemed deep enough to raise the barrier, and its way in lay within about 30 kJ/mol of that top, ωB97M-V at 25 °C settles it for all methods. Every method's barrier is along the path that is lowest by ωB97M-V, which needn't be its own lowest. Rates are Eyring's, with no tunnelling or recrossing. The continuum is that of pure water at 25 °C at every temperature, which is a rough stand-in for a hot or concentrated bath, and its own entropy is counted in the energy. Bringing molecules together costs a gas's entropy here, so a barrier from the separate reactants probably grows too fast with temperature, by roughly 15 kJ/mol in 100 K, and these rates give no reliable activation energy."}, "known_errors": "These calculations missed their check against measurements, in every method. On 31 measured rates of molecules in water, ωB97M-V's barriers are 13 kJ/mol (17%) off on average, which is over a hundredfold in rate. It orders 49 of 53 clearly different pairs of molecules' rates rightly, but its differences are about as far off as the measured ones are large. Against 19 etch rates of Si, Ge and their compounds, each taken as one site's barrier, it's 27 kJ/mol (30%) off, and orders only 16 of 21 clear pairs rightly, so it doesn't predict selectivities. Its 22 activation energies are 30 kJ/mol (51%) too low on average. No molecule tested an oxidation, fluoride's attack on Si, or any bond of Si or Ge but Si–O, and nothing tested HfO₂, ZrO₂, a low-k film or any III–V compound but AlN. For Si–Si and Si–H bonds, ωB97M-V's barriers are 4 kJ/mol (5%) off on average against five etch rates of silicon, in baths with no oxidant. In our own tests, three new searches in place of the one, with an earlier and less thorough way of following them up, moved 102 barriers by 4 kJ/mol (6%) on average, 13 of them by over 10, and by at most 26. Converging and vibrating the structures again in a triple-zeta basis on every atom moved 21 smaller cases' barriers by 1.2 kJ/mol (1.4%) on average, and by at most 4. The forces leave out the grid's response. Adding it, on a finer grid, moved 34 structures' free energies by 0.3 kJ/mol on average (0.4% of a typical barrier), and by at most 3.", "separate_reactants": {"about": "The zero of every level is the cluster alone at 1 mol/L, and the etchant together with its waters at 1 mol/L, each in the continuum.", "cluster": {"centre": "Si2", "centre's_charge": -0.0, "centre's_neighbours": [{"atoms": "Si2–Si4", "group": "SiH₃, which leaves", "length_ang": 2.346, "bond_order": 1.0, "charge": 0.41}, {"atoms": "Si2–Si1", "group": "SiH₃", "length_ang": 2.346, "bond_order": 1.0, "charge": 0.41, "angle_from_the_leaving_atom": 110}, {"atoms": "Si2–Si3", "group": "SiH₃", "length_ang": 2.346, "bond_order": 1.0, "charge": 0.41, "angle_from_the_leaving_atom": 110}, {"atoms": "Si2–H8", "group": "H", "length_ang": 1.491, "bond_order": 0.96, "charge": -0.09, "angle_from_the_leaving_atom": 109}], "highest_filled_eV": -9.767, "lowest_empty_eV": 1.078}, "etchant_with_its_waters": {"molecules": "HF + H₂O", "highest_filled_eV": -12.33}}, "mechanism": "associative: the centre takes a new group, and the bond breaks afterwards", "lowest_path_found": [{"point": "the reactants' complex", "molecules": "Si₄H₁₀ + HF + H₂O", "free_energy_at_25_C_kJ_per_mol": {"ωB97M-V": 26.1, "PBE0-D3(BJ)": 23.7, "r²SCAN-D4": 26.4, "LC-ωPBE-D3(BJ)": 25.4, "CCSD(T)": 27.1, "ωB97M-V in C-PCM": 32.1}, "energy_without_thermal_terms_by_ωB97M-V_kJ_per_mol": -11.4, "centre": "Si2", "centre's_charge": -0.0, "centre's_neighbours": [{"atoms": "Si2–Si4", "group": "SiH₃, which leaves", "length_ang": 2.346, "bond_order": 1.0, "charge": 0.42}, {"atoms": "Si2–Si1", "group": "SiH₃", "length_ang": 2.347, "bond_order": 1.0, "charge": 0.41, "angle_from_the_leaving_atom": 110}, {"atoms": "Si2–Si3", "group": "SiH₃", "length_ang": 2.347, "bond_order": 1.0, "charge": 0.42, "angle_from_the_leaving_atom": 110}, {"atoms": "Si2–H10", "group": "H", "length_ang": 1.491, "bond_order": 0.96, "charge": -0.09, "angle_from_the_leaving_atom": 109}]}, {"point": "saddle 1", "what": "Between the two ends of its descents, Si2–F5 forms and H17 moves from F5 to O6.", "unstable_mode_per_cm": "203i", "that_mode_mostly_changes": ["F5–H17"], "free_energy_at_25_C_kJ_per_mol": {"ωB97M-V": 153.9, "PBE0-D3(BJ)": 160.3, "r²SCAN-D4": 155.6, "LC-ωPBE-D3(BJ)": 166.7, "CCSD(T)": 171.1, "ωB97M-V in C-PCM": 183.2}, "energy_without_thermal_terms_by_ωB97M-V_kJ_per_mol": 105.1, "centre": "Si2", "centre's_charge": 0.39, "centre's_neighbours": [{"atoms": "Si2–Si4", "group": "SiH₃, which leaves", "length_ang": 2.354, "bond_order": 0.95, "charge": 0.36}, {"atoms": "Si2–Si1", "group": "SiH₃", "length_ang": 2.35, "bond_order": 0.95, "charge": 0.36, "angle_from_the_leaving_atom": 117}, {"atoms": "Si2–Si3", "group": "SiH₃", "length_ang": 2.461, "bond_order": 0.82, "charge": 0.18, "angle_from_the_leaving_atom": 93}, {"atoms": "Si2–F5", "group": "F", "length_ang": 1.854, "bond_order": 0.29, "charge": -0.72, "hydrogen_bonds_accepted": 0, "angle_from_the_leaving_atom": 88}, {"atoms": "Si2–H10", "group": "H", "length_ang": 1.496, "bond_order": 0.89, "charge": -0.15, "angle_from_the_leaving_atom": 121}], "other_changing_bonds": [{"atoms": "F5–H17", "length_ang": 2.518, "bond_order": 0}]}, {"point": "intermediate 1", "what": "an adduct", "molecules": "Si₄H₁₀F⁻ + H₃O⁺", "free_energy_at_25_C_kJ_per_mol": {"ωB97M-V": 144.9, "PBE0-D3(BJ)": 148.6, "r²SCAN-D4": 146.0, "LC-ωPBE-D3(BJ)": 159.1, "CCSD(T)": 164.5, "ωB97M-V in C-PCM": 176.3}, "energy_without_thermal_terms_by_ωB97M-V_kJ_per_mol": 94.2, "centre": "Si2", "centre's_charge": 0.47, "centre's_neighbours": [{"atoms": "Si2–Si4", "group": "SiH₃, which leaves", "length_ang": 2.566, "bond_order": 0.69, "charge": 0.14}, {"atoms": "Si2–Si1", "group": "SiH₃", "length_ang": 2.342, "bond_order": 0.96, "charge": 0.34, "angle_from_the_leaving_atom": 88}, {"atoms": "Si2–Si3", "group": "SiH₃", "length_ang": 2.342, "bond_order": 0.96, "charge": 0.34, "angle_from_the_leaving_atom": 88}, {"atoms": "Si2–F5", "group": "F", "length_ang": 1.773, "bond_order": 0.35, "charge": -0.7, "hydrogen_bonds_accepted": 0, "angle_from_the_leaving_atom": 173}, {"atoms": "Si2–H10", "group": "H", "length_ang": 1.495, "bond_order": 0.88, "charge": -0.16, "angle_from_the_leaving_atom": 82}]}, {"point": "saddle 2", "what": "Between the two ends of its descents, Si2–Si4 breaks and H17 moves from O6 to Si4.", "unstable_mode_per_cm": "216i", "that_mode_mostly_changes": ["Si2–Si4", "Si4–H17"], "free_energy_at_25_C_kJ_per_mol": {"ωB97M-V": 159.6, "PBE0-D3(BJ)": 163.9, "r²SCAN-D4": 160.4, "LC-ωPBE-D3(BJ)": 176.0, "CCSD(T)": 178.5, "ωB97M-V in C-PCM": 187.0}, "energy_without_thermal_terms_by_ωB97M-V_kJ_per_mol": 109.0, "centre": "Si2", "centre's_charge": 0.59, "centre's_neighbours": [{"atoms": "Si2–Si4", "group": "SiH₃, which leaves", "length_ang": 2.886, "bond_order": 0.4, "charge": -0.1}, {"atoms": "Si2–Si1", "group": "SiH₃", "length_ang": 2.337, "bond_order": 0.98, "charge": 0.36, "angle_from_the_leaving_atom": 86}, {"atoms": "Si2–Si3", "group": "SiH₃", "length_ang": 2.337, "bond_order": 0.98, "charge": 0.36, "angle_from_the_leaving_atom": 85}, {"atoms": "Si2–F5", "group": "F", "length_ang": 1.71, "bond_order": 0.45, "charge": -0.65, "hydrogen_bonds_accepted": 0, "angle_from_the_leaving_atom": 167}, {"atoms": "Si2–H10", "group": "H", "length_ang": 1.487, "bond_order": 0.89, "charge": -0.15, "angle_from_the_leaving_atom": 69}], "other_changing_bonds": [{"atoms": "Si4–H17", "length_ang": 2.315, "bond_order": 0.1}]}, {"point": "the products' complex", "molecules": "Si₃H₇F + SiH₄ + H₂O", "free_energy_at_25_C_kJ_per_mol": {"ωB97M-V": -46.8, "PBE0-D3(BJ)": -15.9, "r²SCAN-D4": -30.5, "LC-ωPBE-D3(BJ)": -29.9, "CCSD(T)": -35.2, "ωB97M-V in C-PCM": -46.1}, "energy_without_thermal_terms_by_ωB97M-V_kJ_per_mol": -82.4, "centre": "Si2", "centre's_charge": 0.72, "centre's_neighbours": [{"atoms": "Si2–Si4", "group": "SiH₄, which leaves", "length_ang": 4.294, "bond_order": 0, "charge": 0.58}, {"atoms": "Si2–Si1", "group": "SiH₃", "length_ang": 2.35, "bond_order": 0.97, "charge": 0.36}, {"atoms": "Si2–Si3", "group": "SiH₃", "length_ang": 2.35, "bond_order": 0.97, "charge": 0.36}, {"atoms": "Si2–F5", "group": "F", "length_ang": 1.665, "bond_order": 0.55, "charge": -0.62, "hydrogen_bonds_accepted": 0}, {"atoms": "Si2–H10", "group": "H", "length_ang": 1.483, "bond_order": 0.92, "charge": -0.14}]}], "barrier": {"at_25_C_kJ_per_mol": {"ωB97M-V": 159.6, "PBE0-D3(BJ)": 163.9, "r²SCAN-D4": 160.4, "LC-ωPBE-D3(BJ)": 176.0, "CCSD(T)": 178.5, "ωB97M-V in C-PCM": 187.0}, "range_over_the_methods_kJ_per_mol": 27.4, "that_range_as_percent_of_ωB97M-V's_barrier": 17, "by_ωB97M-V_it_runs": "from the separate reactants to saddle 2", "its_parts_by_ωB97M-V_kJ_per_mol": {"energy_in_a_vacuum": 202.9, "the_continuum": -94.0, "zero_point_energy": 6.8, "thermal_enthalpy": 0.0, "minus_T_times_entropy": 43.8}, "the_same_rise_by_the_structures'_B3LYP-D4_kJ_per_mol": 184.8}, "rates": [{"celsius": 25, "barrier_by_ωB97M-V_kJ_per_mol": 159.6, "log10_of_the_rate_per_second_with_1_mol_per_L_of_etchant": {"ωB97M-V": -15.2, "PBE0-D3(BJ)": -15.9, "r²SCAN-D4": -15.3, "LC-ωPBE-D3(BJ)": -18.0, "CCSD(T)": -18.5, "ωB97M-V in C-PCM": -20.0}, "log10_of_the_dilute_rate_constant_from_the_separate_reactants_by_ωB97M-V_L_per_mol_s": -15.2}, {"celsius": 80, "barrier_by_ωB97M-V_kJ_per_mol": 167.5, "log10_of_the_rate_per_second_with_1_mol_per_L_of_etchant": {"ωB97M-V": -11.9, "PBE0-D3(BJ)": -12.5, "r²SCAN-D4": -12.0, "LC-ωPBE-D3(BJ)": -14.3, "CCSD(T)": -14.7, "ωB97M-V in C-PCM": -16.0}}], "net_reaction": {"about": "That bond's reaction with the neutral reagent, between separate molecules in the continuum with no explicit water, each at 1 mol/L but for water, which is pure. Against eight measured equilibria, ωB97M-V's net reactions are 28 kJ/mol (109%) too favourable for the four in which HF replaces a borate's OH, and 6 (47%) off on average for the rest. Against the NBS tables (Wagman et al., J. Phys. Chem. Ref. Data 11, Suppl. 2, 1982), ωB97M-V in SMD hydrates a lone HF 14 kJ/mol (43%) too weakly, and a water 4 kJ/mol (16%) too strongly, which by itself makes the side with HF too high.", "smiles": "F + [SiH3][SiH]([SiH3])[SiH3] >> F[SiH]([SiH3])[SiH3] + [SiH4]", "free_energy_at_25_C_kJ_per_mol": {"ωB97M-V": -92.4, "PBE0-D3(BJ)": -68.5, "r²SCAN-D4": -85.0, "LC-ωPBE-D3(BJ)": -76.4, "CCSD(T)": -84.6, "ωB97M-V in C-PCM": -93.7}, "energy_without_thermal_terms_by_ωB97M-V_kJ_per_mol": -83.6}, "other_saddles_or_held_points": {"about": "These are the structures' own B3LYP-D4 energies, with no thermal terms, above the reactants' complex. None is on the paths above.", "list": [{"between": ["the reactants' complex", "an intermediate with the bond broken and a new group on the centre"], "is_a_saddle": true, "energy_kJ_per_mol": 160.0, "changing_bonds_ang": ["Si–Si 3.17"]}, {"between": ["the reactants' complex", "the products' complex"], "is_a_saddle": true, "energy_kJ_per_mol": 166.8, "changing_bonds_ang": ["Si–Si 3.65", "Si–H 2.27"]}]}, "starts_in_the_search": 10255, "series": ["Si–SiH₃, with H or SiH₃ on the centre, in which what changes is the number of SiH₃ groups on the centre", "SiH–SiH₃, with SiH₃ or GeH₃ on the centre, in which what changes is the number of GeH₃ groups on the centre", "MH with three M′H₃ groups, one of which leaves, in which what changes is the elements M and M′", "SiH–SiH₃, with SiH₃ or OSiH₃ on the centre, in which what changes is the number of OSiH₃ groups on the centre", "SiH(SiH₃)₂–SiH₃ with each etchant"], "structures_ang": {"the separate cluster": ["Si -0.854 -2.035 -0.219", "Si -0.554 0.232 0.304", "Si -0.176 1.452 -1.663", "Si 1.281 0.477 1.745", "H 0.366 -2.557 -0.890", "H -1.093 -2.835 1.012", "H -2.010 -2.222 -1.136", "H -1.780 0.748 0.977", "H 1.048 0.942 -2.337", "H 0.017 2.896 -1.365", "H -1.322 1.314 -2.602", "H 1.491 1.907 2.096", "H 1.077 -0.292 3.001", "H 2.510 -0.028 1.078"], "the reactants' complex": ["Si -0.245 0.463 2.185", "Si -0.308 -1.445 0.821", "Si -2.013 -1.225 -0.777", "Si 1.766 -1.737 -0.236", "F 0.527 4.198 -0.417", "O 0.552 2.118 -1.766", "H -1.545 0.657 2.881", "H 0.029 1.664 1.355", "H 0.825 0.344 3.211", "H -0.591 -2.640 1.666", "H -3.342 -1.111 -0.120", "H -2.037 -2.391 -1.699", "H -1.786 0.004 -1.584", "H 1.743 -2.911 -1.147", "H 2.093 -0.528 -1.039", "H 2.846 -1.936 0.767", "H 1.236 1.493 -1.470", "H 0.532 3.357 -0.933", "H -0.282 1.624 -1.700"], "saddle 1": ["Si -1.058 -1.031 -1.386", "Si 0.777 0.246 -0.659", "Si -0.129 2.327 -1.612", "Si 0.708 1.070 1.545", "F 1.516 -1.315 0.015", "O -0.316 -2.579 2.016", "H -2.345 -0.282 -1.399", "H -0.850 -1.568 -2.762", "H -1.297 -2.239 -0.524", "H 2.008 0.381 -1.498", "H -0.313 2.305 -3.105", "H 0.735 3.537 -1.387", "H -1.475 2.751 -1.095", "H 2.040 1.578 1.985", "H -0.273 2.170 1.760", "H 0.346 0.011 2.549", "H -0.450 -2.510 1.037", "H -0.073 -1.678 2.346", "H 0.449 -3.175 2.175"], "intermediate 1": ["Si 0.682 -0.115 -2.154", "Si -1.160 0.757 -0.999", "Si -2.103 -0.561 0.692", "Si 0.493 1.637 0.756", "F -2.362 0.340 -2.234", "O 1.860 -1.675 1.481", "H 0.381 -0.751 -3.472", "H 1.344 -1.164 -1.326", "H 1.714 0.931 -2.413", "H -1.506 2.208 -1.111", "H -2.650 0.288 1.789", "H -3.211 -1.468 0.267", "H -1.060 -1.429 1.310", "H 1.535 0.756 1.443", "H 1.396 2.728 0.246", "H -0.136 2.268 1.969", "H 1.700 -0.678 1.447", "H 1.014 -2.100 1.741", "H 2.068 -1.970 0.567"], "saddle 2": ["Si 0.024 -2.011 -1.185", "Si -1.544 -0.756 0.010", "Si -1.607 1.557 -0.320", "Si 0.623 -0.186 1.830", "F -3.001 -1.237 -0.744", "O 2.298 1.119 -0.719", "H -0.602 -2.831 -2.265", "H 0.771 -2.950 -0.306", "H 1.009 -1.109 -1.843", "H -1.866 -1.237 1.381", "H -2.813 1.988 -1.090", "H -1.627 2.302 0.967", "H -0.418 2.002 -1.096", "H 2.010 0.424 2.000", "H -0.116 0.547 2.918", "H 0.859 -1.540 2.447", "H 1.690 0.689 -0.028", "H 1.788 1.211 -1.553", "H 2.523 2.021 -0.404"], "the products' complex": ["Si 0.932 1.421 1.208", "Si -1.183 0.579 0.630", "Si -1.226 -1.629 -0.174", "Si 1.152 0.293 -2.962", "F -1.698 1.520 -0.644", "O -0.538 -0.912 2.756", "H 1.371 2.447 0.222", "H 1.943 0.333 1.227", "H 0.896 2.056 2.553", "H -2.216 0.847 1.659", "H -2.348 -2.395 0.428", "H 0.048 -2.324 0.139", "H -1.405 -1.631 -1.652", "H 2.291 1.194 -3.264", "H 1.263 -0.944 -3.774", "H 1.186 -0.067 -1.523", "H -0.670 -0.433 3.589", "H 0.329 -1.336 2.850", "H -0.125 0.979 -3.268"]}, "run_times": ["search by a learned potential (OrbMol-v2) plus a model of solvation, 3 runs (11 to 19 atoms): 21 to 791 s each on 16 vCPUs (AMD EPYC).", "convergence of saddles, with the descents to their ends, by B3LYP-D4 in C-PCM water, in PySCF, 4 runs (19 atoms): 306 to 912 s each on 8 vCPUs (AMD EPYC, Intel Xeon).", "relaxation of the lowest candidates by B3LYP-D4 in C-PCM water, in PySCF, 5 runs (19 atoms): 68 to 325 s each on 8 vCPUs (AMD EPYC, Intel Xeon).", "vibrations by B3LYP-D4 in C-PCM water, in PySCF, 7 runs (14 to 19 atoms): 98 to 308 s each on 16 vCPUs (AMD EPYC, Intel Xeon).", "def2-TZVPD single points in PySCF, in four functionals in SMD water, and in ωB97M-V also in C-PCM and a vacuum, 11 runs (2 to 19 atoms): 11 to 404 s each on 4 vCPUs (AMD EPYC, Intel Xeon).", "relaxation of the lowest candidates by B3LYP-D4 in C-PCM water, in PySCF, 5 runs (2 to 14 atoms): 12 to 34 s each on 4 vCPUs (AMD EPYC).", "search by a learned potential (OrbMol-v2) plus a model of solvation, 3 runs (2 to 5 atoms): 11 to 243 s each on 4 vCPUs (AMD EPYC).", "vibrations by B3LYP-D4 in C-PCM water, in PySCF, 4 runs (2 to 11 atoms): 7 to 182 s each on 4 vCPUs (AMD EPYC)."]}